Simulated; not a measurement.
{"formula": "Rb3ThPu2Se6", "space_group": "C2/m", "property": "relaxed structure and formation energy", "method": {"name": "r²SCAN+rVV10", "program": "dft", "known_error": "On compounds of Pa to Cm in our tests, with or without rVV10, it missed over 50 measured formation enthalpies by 0.07 to 0.08 eV per atom and 147 volumes by 2.2% on average."}, "notes": ["A learned potential took the relaxation's first steps, and DFT finished it. No distortion of lower symmetry was looked for, except any that an order of spins or orbitals brings, so the crystal may be unstable against one.", "The values with spin–orbit coupling rest on a further run, with no atom moved and the spins started along c. All the others leave it out. With Pa to Cm we haven't tested the coupling's effect on the formation energy against measurement, and it can differ much between functionals and between programs.", "The hull is built from a list of measured and predicted phases of these elements, in the same method. Most of those were relaxed by a learned potential and then loosely by DFT, which in a few left the potential's cell as it was.", "In our tests the cohesive energies of Th to Cm missed by up to 1 eV per atom.", "The density takes Pu's mass number as 244.", "The states at the Fermi level are averaged over about 0.1 eV.", "A label such as Rb1 counts that element's sites, in the structure's order.", "The formation energy is relative to bcc Rb, fcc Th, distorted δ-Pu (not its usual form, antiferromagnetic in r²SCAN+rVV10, unlike the real metal) and trigonal Se.", "Our list of phases has no other structure of this formula, so none was compared.", "A partly filled 5f shell has several states in r²SCAN, and a calculation can end in one that is up to 0.1 eV per atom above the lowest, with another gap and another ranking of the magnetic orders. In our tests, r²SCAN's volumes for metals with moments on plutonium ran from 6% too small to 10% too large.", "The moments on plutonium are the spins alone, without the orbital moment, which opposes the spin and is usually as large or larger. The real moments on plutonium, and their order, may be quite different, and in many such metals they vanish. With five 5f electrons plutonium's real moment is about 1 μB at most, and with six it is zero, so a larger spin here doesn't mean a larger real moment.", "Thorium and plutonium have no stable isotopes, so this crystal is radioactive.", "r²SCAN+rVV10 can give a metal moments that are too large, or that the real one lacks, and can choose the wrong order."], "caution": "Some of these results are doubtful; see the notes after them.", "values": {"formation_energy_eV_per_atom": -1.844, "energy_above_hull_meV_per_atom": 0, "cohesive_energy_eV_per_atom": 4.55, "band_gap_eV": 0.0, "states_at_fermi_level_per_eV_per_atom": 0.74, "unenhanced_sommerfeld_coefficient_mJ_per_K2_per_mol_of_atoms": 1.75, "density_g_per_cm3": 6.22, "volume_Å3_per_atom": 32.26, "magnetic_order": "ferromagnetic", "kind_of_order_is_decided_in_this_method": false, "net_moment_μB_per_formula_unit": 11.0, "formation_energy_with_spin_orbit_eV_per_atom": -1.817, "band_gap_with_spin_orbit_eV": 0.0, "states_at_fermi_level_with_spin_orbit_per_eV_per_atom": 0.83, "dimensions_of_bonding": 3, "is_polar": false, "nearest_neighbours_Å": {"Th–Se": 2.93, "Pu–Se": 2.99, "Rb–Se": 3.42}, "neighbours": {"Rb1": "6 Se (4 at 3.42 and 2 at 3.46 Å) [RbSe₆ octahedron, angles 77 to 103°]", "Rb2": "6 Se (2 at 3.42, 2 at 3.44 and 2 at 3.46 Å) [RbSe₆ octahedron, angles 77 to 102°]", "Th": "6 Se (4 at 2.93 and 2 at 2.94 Å) [ThSe₆ octahedron, angles 86 to 94°]", "Pu": "6 Se (4 at 2.99 and 2 at 3.00 Å) [PuSe₆ octahedron, angles 84 to 95°]", "Se1": "1 Th at 2.94 Å, 2 Pu at 2.99 Å and 3 Rb (2 at 3.44 and 1 at 3.46 Å)", "Se2": "1 Th at 2.93 Å, 2 Pu at 2.99 and 3.00 Å and 3 Rb (2 at 3.42 and 1 at 3.46 Å)"}, "lowest_mixture_of_other_formulas": [{"formula": "Rb2ThSe3", "space_group": "C2/m", "share_of_atoms": 0.5, "formation_energy_eV_per_atom": -1.828, "structure_is_from": "Alexandria"}, {"formula": "RbPuSe2", "space_group": "R-3m", "share_of_atoms": 0.333, "formation_energy_eV_per_atom": -1.82, "structure_is_by_analogy": true}, {"formula": "PuSe", "space_group": "R-3m", "share_of_atoms": 0.167, "formation_energy_eV_per_atom": -1.914, "structure_is_from": "the Materials Project"}], "energy_above_that_mixture_meV_per_atom": -4}, "structure": {"cell": {"a": 7.515, "b": 13.071, "c": 8.274, "beta": 107.71}, "sites": [["Rb", "2a", 0, 0, 0], ["Rb", "4g", 0, 0.3309, 0], ["Th", "2d", 0, 0.5, 0.5], ["Pu", "4h", 0, 0.1665, 0.5], ["Se", "4i", 0.2394, 0, 0.7023], ["Se", "8j", 0.2307, 0.3366, 0.7019]], "relaxed_in": "r²SCAN+rVV10", "before_relaxation": {"source": "a calculated one from the Alexandria database", "space_group": "C2/m", "cell": {"a": 7.548, "b": 13.072, "c": 8.378, "beta": 107.47}, "sites": [["Rb", "2a", 0, 0, 0], ["Rb", "4g", 0, 0.3319, 0], ["Th", "2d", 0, 0.5, 0.5], ["Pu", "4h", 0, 0.1666, 0.5], ["Se", "4i", 0.2365, 0, 0.6984], ["Se", "8j", 0.2308, 0.3352, 0.6981]]}}, "notes_on_the_results": {"notes": ["Through its 6 Se, Th shares edges with 6 Pu. Through its 6 Se, Pu shares edges with 3 Th and 3 Pu. That count leaves out Rb.", "The magnetic order is undecided, since the lowest states are too close to rank with confidence.", "Its Fermi level lies less than 0.1 eV above a gap of about 0.4 eV, with 1 electron between them for every 12 atoms. DFT can miss strong correlation in the 5f bands of plutonium, so the real states at the Fermi level may be quite different."]}, "run_times": {"relaxation_and_ground_state": ["The learned potential PET-OMat, first guess at the structure, which DFT may not use (12 atoms): 11 s on 4 vCPUs (Intel Xeon).", "r²SCAN+rVV10 single point (12 atoms, 3×3×3 k-mesh, spin-polarised): 12 min on 4 vCPUs (Intel Xeon).", "r²SCAN+rVV10 single point, 14 runs (spin-polarised): from 46 s (12 atoms, 120 k-points, light settings) to 17 min (12 atoms, 240 k-points) on 16 vCPUs, summing to 50 min.", "r²SCAN+rVV10 single point, 2 runs (24 atoms, spin-polarised): 23 min (120 k-points) and 38 min (147 k-points) on 32 vCPUs (Intel Xeon).", "r²SCAN+rVV10 relaxation, with its SCF unconverged (12 atoms, 100 k-points, spin-polarised): 2.2 min on 16 vCPUs (AMD EPYC).", "r²SCAN+rVV10 relaxation (12 atoms, 100 k-points, spin-polarised, 5 steps): 17 min on 16 vCPUs (Intel Xeon).", "r²SCAN+rVV10 single point with band energies, 3 runs (12 atoms, 240 k-points, spin-polarised): from 11 min (bands at 33 k-points) to 20 min (bands at 196 k-points) on 16 vCPUs, summing to 47 min.", "r²SCAN+rVV10 single point with density of states (12 atoms, 4×4×4 k-mesh, 8×8×8 k-mesh for the density of states, spin-polarised): 4.6 min on 16 vCPUs (Intel Xeon).", "r²SCAN+rVV10+SOC single point with density of states (12 atoms, 4×4×4 k-mesh, 8×8×8 k-mesh for the density of states): 6.7 min on 16 vCPUs (AMD EPYC).", "Together these used 67 vCPU-hours."]}}